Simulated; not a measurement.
{"formula": "YHg2", "space_group": "P6/mmm", "property": "surface energy and work function", "of": {"face": "(1 0 -1 0)", "termination": "Hg, with Y at 1.41 Å beneath it as cut"}, "method": {"name": "r²SCAN on a slab", "program": "dft", "known_error": "In our r²SCAN tests on four faces of Fe and Ni, work functions were 0.25 to 1.0 eV too low, and Fe's mean surface energy matched measurement; other magnets' are untested."}, "notes": ["The slab was started in the crystal's magnetic order, and no other was tried at the face.", "The surface stress is rough: in our test on one face of a metal, it went from 0.8 to 1.9 N/m with the mesh and the thickness.", "The cut breaks 23.6 Y–Hg (3.31 Å) and 11.8 Hg–Hg (2.81 Å) bonds per nm², for the two new faces together.", "The slab is bare and stoichiometric. A learned potential (PET-OMat) chose its cut and starting positions, from which r²SCAN relaxed it. A reconstruction may have been missed, and no other thickness was tried.", "The values leave out spin–orbit coupling."], "caution": "Some of these results are doubtful; see the notes after them.", "values": {"surface_energy_J_per_m2": 1.14, "work_function_eV": 3.32, "tensile_surface_stress_averaged_over_directions_N_per_m": 0.7, "outer_atoms_move_out_from_slab_middle_A": {"Hg": 0.9}}, "structure": {"cell": {"a": 4.867, "c": 3.487}, "sites": [["Y", "1a", 0, 0, 0], ["Hg", "2d", "1/3", "2/3", 0.5]], "relaxed_in": "r²SCAN", "starting_structure": "a measured one from the Crystallography Open Database", "slab": {"atoms": 12, "thickness_A": 16.9, "surface_cell": {"a": 3.49, "b": 4.87, "gamma": 90.0}}}, "ground_state": {"method": "r²SCAN", "program": "dft", "energy_above_hull_meV_per_atom": 8, "magnetic_order": "ferromagnetic"}, "notes_on_the_results": {"notes": ["Relaxing moves Hg atoms by up to 2.2 Å, so the values are of a face that has rearranged, and may no longer end as it was cut.", "The remaining notes are on the crystal's structure and ground state.", "Learned potentials relaxed some other structures of this formula and put them higher, and DFT didn't calculate them, so one may still be lower.", "DFT often gives a metal weak moments that the real one lacks, so this one's may not be real."]}, "run_times": {"this_property": ["The learned potential PET-OMat, first guess at the structure, which DFT may not use (3 atoms): 8 s on 4 vCPUs (AMD EPYC).", "The learned potential PET-OMat, screening and relaxations of candidate slabs, 3 runs (at most 96 atoms): from 32 s (1 face) to 2.5 min (12 faces) on 16 vCPUs (AMD EPYC), summing to 3.7 min.", "r²SCAN relaxation in a fixed cell, 4 runs (spin-polarised, cell with vacuum): from 35 s (12 atoms, 64 k-points, 4 steps) to 1.7 min (12 atoms, 88 k-points, 10 steps) on 16 vCPUs (AMD EPYC), summing to 4.7 min.", "r²SCAN single point, 5 runs (spin-polarised): from 25 s (6 atoms, 1,596 k-points) to 1.8 min (24 atoms, 84 k-points, cell with vacuum) on 16 vCPUs (AMD EPYC), summing to 4.5 min.", "r²SCAN single point, 3 runs (3 atoms, spin-polarised): from 18 s (2,736 k-points) to 69 s (3,600 k-points) on 4 vCPUs (AMD EPYC), summing to 2.6 min.", "Together these used 3.6 vCPU-hours.", "These runs were for 4 cuts of its faces together."]}}